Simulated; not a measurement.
{"formula": "K2Na2HgAs2", "space_group": "R-3m", "property": "refractive index and optical absorption", "method": {"name": "r²SCAN+rVV10 by independent particles, moved to HSE06's gap, without excitons, local fields, phonons or spin–orbit coupling", "program": "dft", "known_error": "In our tests on 54 crystals with direct gaps over 1.2 eV, it missed the refractive index measured below the gap by 3% on average, while Abbe numbers were about a quarter too high, and absorption near the edge was often only half the measured."}, "notes": ["If p, d or f levels of Hg form a band edge, spin–orbit coupling mixes them, which can brighten a weak or forbidden transition, though not one that parity forbids, and can shrink the spread between polarisations.", "The onsets share the error of HSE06's gap. In our tests on 150 semiconductors to which it gave 1 to 4 eV, HSE06 missed the measured gap by 0.3 eV on average, and was up to about 1 eV too narrow in ionic ones.", "The remaining notes are on the crystal's structure and ground state.", "Without spin–orbit coupling, a narrow gap in r²SCAN+rVV10 of a compound of Sb, Te, Hg or Tl can be too wide as well as too narrow."], "caution": "Some of these results are doubtful; see the notes after them.", "structure": {"cell": {"a": 5.29, "c": 28.356}, "sites": [["K", "6c", 0, 0, 0.2053], ["Na", "6c", 0, 0, 0.3926], ["Hg", "3a", 0, 0, 0], ["As", "6c", 0, 0, 0.0871]], "relaxed_in": "r²SCAN+rVV10", "starting_structure": "a calculated one from the Open Quantum Materials Database"}, "values": {"refractive_index_at_long_wavelengths": 2.41, "electronic_permittivity": 5.79, "refractive_index_at_589_nm": 2.92, "refractive_index_at_589_nm_by_polarisation": {"across c": 2.51, "along c": 3.6}, "birefringence_at_long_wavelengths": 0.709, "birefringence_at_589_nm": 1.091, "abbe_number": null, "onset_of_direct_absorption_at_1_per_μm_eV": 1.83, "onset_above_band_gap_eV": 0.48, "onset_of_direct_absorption_at_10_per_μm_eV": 2.58, "direct_absorption_at_589_nm_per_μm": 2.9, "efficiency_of_an_ideal_solar_cell_0.5_μm_thick_by_direct_absorption_percent": 19.9}, "ground_state": {"method": "r²SCAN+rVV10", "program": "dft", "energy_above_hull_meV_per_atom": 28, "magnetic_order": "none"}, "notes_on_the_results": {"notes": ["Every transition is moved up by 0.32 eV, which makes the least direct gap 1.35 eV, as in HSE06. That is also its band gap.", "The transition across r²SCAN+rVV10's least direct gap, at Γ, is forbidden or nearly so: its Kane energy 2|p|²/m is under 0.01 eV. The first transition at that point whose mean Kane energy is 1 eV or more lies 0.68 eV higher.", "Direct absorption that is under 1 per μm, but can still matter in a thick piece, begins at the least direct gap of 1.35 eV.", "Some polarisation reaches 1 per μm at 1.71 eV, and at 2.26 eV all of them do, a spread of 0.55 eV. By axis, it is first reached at 1.71 eV across c and 2.26 eV along c.", "Up to 8 eV, the mean ε₂, smoothed by 0.1 eV, has peaks of 7.8 at 2.8 eV, 8.5 at 4.3 eV, 8.1 at 4.8 eV and 4.5 at 6.0 eV.", "Light of 589 nm lies above the direct gap, so the index there is the real part of a complex one, which we haven't tested and which can change fast with the wavelength. The mean index rises by 0.7748 from 656 to 486 nm, for an Abbe number of 2.5, which doesn't count, since the crystal absorbs at or near those wavelengths.", "Sunlight (AM1.5G) offers 34.8 mA/cm² above the band gap of 1.35 eV, of which a film 500 nm thick on a mirror, with no reflection at its front, absorbs 20.9. With only the radiative loss of a perfect absorber with that gap, a film's efficiency would be 19.9%.", "Spin–orbit coupling, which is left out, narrows the least direct gap by 0.09 eV, and may move the onsets by as much."]}, "run_times": {"this_property": ["HSE06 single point with band energies (7 atoms, 64 k-points, bands at 2 k-points): 23 s on 16 vCPUs (Intel Xeon).", "r²SCAN+rVV10 single point with independent-particle optics (7 atoms, 81 k-points, 83 bands, k·p interpolation between the k-points): 27 s on 4 vCPUs (Intel Xeon).", "r²SCAN+rVV10 single point with independent-particle optics (7 atoms, 81 k-points, 1 k-point for the optics, 13 empty bands): 17 s on 4 vCPUs (Intel Xeon).", "Together these used 9.1 vCPU-minutes."]}}